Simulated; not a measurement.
{"formula": "Rb2Na4P6O18·6H2O", "space_group": "P-1", "property": "electric field gradients and quadrupole couplings", "method": {"name": "r²SCAN", "program": "dft", "known_error": "In our tests on 74 crystals, 83 quadrupole couplings of various elements lay typically 10% from the measured ones, and within 25% four times in five, though small ones can be far off."}, "notes": ["The gradients are for atoms at rest. Vzz is the tensor's principal value of largest size. A coupling is the size of eQVzz/h, for the isotope's tabulated quadrupole moment Q (Stone, IAEA, INDC(NDS)-0833, 2021). A site's number counts its element's sites in the structure's order.", "Our tests had no ²H. Where water or a CH₃, NH₃ or NH₄ group turns, a measured coupling is an average, and can be far smaller.", "The remaining notes are on the crystal's structure and ground state.", "The gap in r²SCAN is typically 20 to 30% too narrow, by our tests."], "caution": "Some of these results are doubtful; see the notes after them.", "structure": {"cell": {"a": 7.542, "b": 8.612, "c": 9.719, "alpha": 66.01, "beta": 85.41, "gamma": 78.2}, "sites": [["Rb", "2i", 0.2523, 0.1475, 0.3828], ["Na", "2i", 0.1451, 0.471, 0.8582], ["Na", "2i", 0.4668, 0.2266, 0.7102], ["H", "2i", 0.1122, 0.3798, 0.6033], ["H", "2i", 0.1699, 0.5594, 0.5364], ["H", "2i", 0.2907, 0.0998, 0.0319], ["H", "2i", 0.3273, 0.7449, 0.5848], ["H", "2i", 0.4387, 0.2085, -0.0049], ["H", "2i", 0.5003, 0.3908, 0.3869], ["P", "2i", 0.0767, 0.8619, 0.2397], ["P", "2i", 0.2432, 0.8725, 0.7989], ["P", "2i", 0.2596, 0.6145, 0.1172], ["O", "2i", 0.022, 0.7701, 0.3993], ["O", "2i", 0.0853, 0.7344, 0.1543], ["O", "2i", 0.09, 0.9952, 0.8535], ["O", "2i", 0.1565, 0.7735, 0.7368], ["O", "2i", 0.1839, 0.4813, 0.0926], ["O", "2i", 0.1943, 0.4458, 0.6189], ["O", "2i", 0.2427, 0.9389, 0.2088], ["O", "2i", 0.334, 0.7456, 0.9614], ["O", "2i", 0.3363, 0.1945, 0.9503], ["O", "2i", 0.3821, 0.972, 0.7096], ["O", "2i", 0.406, 0.5659, 0.2289], ["O", "2i", 0.4381, 0.7162, 0.5347]], "relaxed_in": "r²SCAN", "starting_structure": "a calculated one from the Materials Project"}, "values": {"sites": {"Rb": {"Vzz_1e21_V_per_m2": 4.16, "asymmetry": 0.12, "isotope": "87Rb", "quadrupole_coupling_size_MHz": 13.4, "highest_NQR_line_MHz": 6.73}, "Na1": {"Vzz_1e21_V_per_m2": 1.18, "asymmetry": 0.31, "Vzz_axis": "at 80° to its shortest bond (to O)", "isotope": "23Na", "quadrupole_coupling_size_MHz": 2.97, "highest_NQR_line_MHz": 1.51}, "Na2": {"Vzz_1e21_V_per_m2": -0.61, "asymmetry": 0.58, "Vzz_axis": "at 19° to its shortest bond (to O)", "isotope": "23Na", "quadrupole_coupling_size_MHz": 1.54, "highest_NQR_line_MHz": 0.81}, "H1": {"Vzz_1e21_V_per_m2": 3.48, "asymmetry": 0.13, "isotope": "2H", "quadrupole_coupling_size_MHz": 0.241, "highest_NQR_line_MHz": 0.189}, "H2": {"Vzz_1e21_V_per_m2": 3.78, "asymmetry": 0.12, "isotope": "2H", "quadrupole_coupling_size_MHz": 0.261, "highest_NQR_line_MHz": 0.204}, "H3": {"Vzz_1e21_V_per_m2": 3.49, "asymmetry": 0.13, "isotope": "2H", "quadrupole_coupling_size_MHz": 0.241, "highest_NQR_line_MHz": 0.188}, "H4": {"Vzz_1e21_V_per_m2": 3.83, "asymmetry": 0.12, "isotope": "2H", "quadrupole_coupling_size_MHz": 0.264, "highest_NQR_line_MHz": 0.206}, "H5": {"Vzz_1e21_V_per_m2": 4.06, "asymmetry": 0.11, "isotope": "2H", "quadrupole_coupling_size_MHz": 0.281, "highest_NQR_line_MHz": 0.219}, "H6": {"Vzz_1e21_V_per_m2": 3.48, "asymmetry": 0.13, "isotope": "2H", "quadrupole_coupling_size_MHz": 0.241, "highest_NQR_line_MHz": 0.188}, "P1": {"Vzz_1e21_V_per_m2": -7.71, "asymmetry": 0.39}, "P2": {"Vzz_1e21_V_per_m2": -8.39, "asymmetry": 0.49}, "P3": {"Vzz_1e21_V_per_m2": -8.4, "asymmetry": 0.56}, "O1": {"Vzz_1e21_V_per_m2": 7.71, "asymmetry": 0.15, "isotope": "17O", "quadrupole_coupling_size_MHz": 4.77, "highest_NQR_line_MHz": 1.42}, "O2": {"Vzz_1e21_V_per_m2": 12.8, "asymmetry": 0.46, "isotope": "17O", "quadrupole_coupling_size_MHz": 7.95, "highest_NQR_line_MHz": 2.3}, "O3": {"Vzz_1e21_V_per_m2": 13.1, "asymmetry": 0.53, "isotope": "17O", "quadrupole_coupling_size_MHz": 8.11, "highest_NQR_line_MHz": 2.32}, "O4": {"Vzz_1e21_V_per_m2": 7.7, "asymmetry": 0.12, "isotope": "17O", "quadrupole_coupling_size_MHz": 4.76, "highest_NQR_line_MHz": 1.43}, "O5": {"Vzz_1e21_V_per_m2": 7.67, "asymmetry": 0.11, "isotope": "17O", "quadrupole_coupling_size_MHz": 4.75, "highest_NQR_line_MHz": 1.42}, "O6": {"Vzz_1e21_V_per_m2": -13.6, "asymmetry": 0.84, "isotope": "17O", "quadrupole_coupling_size_MHz": 8.41, "highest_NQR_line_MHz": 2.28}, "O7": {"Vzz_1e21_V_per_m2": 7.86, "asymmetry": 0.08, "isotope": "17O", "quadrupole_coupling_size_MHz": 4.86, "highest_NQR_line_MHz": 1.46}, "O8": {"Vzz_1e21_V_per_m2": 13.1, "asymmetry": 0.44, "isotope": "17O", "quadrupole_coupling_size_MHz": 8.08, "highest_NQR_line_MHz": 2.34}, "O9": {"Vzz_1e21_V_per_m2": -13.9, "asymmetry": 0.81, "isotope": "17O", "quadrupole_coupling_size_MHz": 8.63, "highest_NQR_line_MHz": 2.35}, "O10": {"Vzz_1e21_V_per_m2": 7.76, "asymmetry": 0.22, "isotope": "17O", "quadrupole_coupling_size_MHz": 4.8, "highest_NQR_line_MHz": 1.43}, "O11": {"Vzz_1e21_V_per_m2": 8.07, "asymmetry": 0.05, "isotope": "17O", "quadrupole_coupling_size_MHz": 4.99, "highest_NQR_line_MHz": 1.5}, "O12": {"Vzz_1e21_V_per_m2": -14.0, "asymmetry": 0.81, "isotope": "17O", "quadrupole_coupling_size_MHz": 8.66, "highest_NQR_line_MHz": 2.36}}}, "ground_state": {"method": "r²SCAN", "program": "dft", "energy_above_hull_meV_per_atom": 34, "magnetic_order": "none"}, "notes_on_the_results": {"notes": ["Where the asymmetry is near 1, Vzz's sign and axis say little."]}, "run_times": {"this_property": ["r²SCAN single point with electric field gradients (48 atoms, 80 k-points): 29 s on 16 vCPUs (AMD EPYC)."]}}